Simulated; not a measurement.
{"material": "amorphous Si₅₆H₄₄ at 2.072 g/cm³", "family": "covalent amorphous films", "design": {"base": "Si", "second": "H", "second_percent": 44, "third": null, "third_percent": 0, "fourth": null, "fourth_percent": 0, "packing": 100}, "nominal_atomic_percent": {"H": 44.0, "Si": 56.0}, "method": "One cell of this glass, which learned potentials quenched from the melt and DFT then relaxed. One cell's values scatter about the glass's. Springs hindered gas molecules from forming while it was hot, and where there is Si they also hinder any O from bonding to C or H. The density is an input. So fast a quench leaves far more dangling bonds than a real film has, and the composition may really crystallise or unmix. VASP then calculated the cells in r²SCAN+rVV10 at one k-point, without spin. A cell counts as relaxed if no force is over 0.15 eV/Å. A learned potential proposes how the ions follow a strain or a field, and directions in which it slides are pinned. That can leave one cell's modulus a fifth too high. The moduli are Voigt's averages, an upper bound. Neighbours are counted within 0.4 Å of the sum of their covalent radii but not across four-membered rings, and their means are over the atoms other than hydrogen. The mean bond length averages each kind of bond's median, and leaves out bonds to hydrogen. The formation energy is from the elements' crystals and molecules, whose runs had their own cutoff and k-meshes, with no correction. The electrons' responses are plain r²SCAN's. The spectrum is of independent electrons on a finer mesh, with the empty bands raised by HSE06's shift. The index is at 633 nm, from ε∞ in a finite field, with that spectrum's dispersion. A defect's absorption can pull a cell's index below √ε∞.", "check_against_measurements": {"summary": "Against measurements on deposited films, at their measured densities, this method's mean error, and its root-mean-square error in a change, were: Young's modulus 15% high and 31% (9 cases, and 4 with no value); index 31% high and 76% (10 cases, and 7 with no value); dielectric constant κ 4% low and 23% (13 cases, and 1 with no value). Over amorphous materials of all sorts, they were 1% high and 2% for 50 bond lengths, and 1% high and 13% for 53 coordination numbers. The index did no better than predicting no change. No formation energy or thermal conductivity was compared.", "properties": {"Young's modulus": {"bar": "missed, with an error in a change of 31%, against a bar of 22% and 143% for predicting no change", "least_change_taken_as_resolved": "37%"}, "dielectric constant κ": {"bar": "missed, with an error in a change of 23%, against a bar of 15% and 40% for predicting no change", "least_change_taken_as_resolved": "27%"}, "mean bond length": {"bar": "missed, with an error in a change of 2.7% among films, against a bar of 2% and 22% for predicting no change", "least_change_taken_as_resolved": "4%"}, "mean coordination number": {"bar": "missed, with an error in a change of 13% (15% among films), against a bar of 10% and 69% for predicting no change", "least_change_taken_as_resolved": "17%"}}, "failed": {"refractive index": "an error in a change of 76%, against a bar of 3.5% and 18% for predicting no change"}}, "atoms_in_the_cell": {"H": 64, "Si": 82}, "density_g_per_cm3": 2.072, "youngs_modulus_gpa": 77.265, "mean_coordination": 4.0, "mean_bond_length_angstrom": 2.321, "formation_energy_ev_per_atom": 0.206, "pressure_gpa": 4.832, "static_dielectric_constant": 12.01, "refractive_index": 3.367, "bulk_modulus_gpa": 60.191, "shear_modulus_gpa": 30.04, "electronic_dielectric_constant": 9.734, "hse06_gap_between_levels_at_gamma_ev": 1.017, "failures": [], "structure_from_the_learned_potential": {"cubic_cell_side_angstrom": 12.38, "positions_angstrom": {"H": [[4.08, 5.434, 3.028], [1.535, 11.246, 1.262], [5.228, 6.957, 1.845], [0.789, 3.241, 12.272], [4.567, 11.366, 0.943], [6.301, 4.591, 6.494], [1.911, 3.687, 5.893], [2.996, 7.486, 2.275], [7.602, 3.284, 4.517], [2.561, 1.663, 6.686], [11.565, 1.838, 0.241], [0.229, 3.656, 4.24], [1.351, 6.418, 1.538], [6.533, 2.337, 2.574], [6.275, 1.573, 0.29], [1.328, 11.513, 3.579], [4.726, 2.763, 1.674], [1.899, 10.855, 11.515], [11.08, 8.746, 0.85], [9.747, 2.084, 4.868], [2.746, 7.21, 4.866], [3.365, 3.568, 7.363], [6.315, 2.424, 10.078], [7.389, 0.156, 7.853], [7.115, 7.618, 2.468], [5.525, 4.025, 4.212], [2.365, 9.642, 2.563], [3.75, 3.021, 5.323], [11.622, 10.848, 4.28], [0.822, 9.271, 11.992], [9.346, 3.733, 11.83], [1.96, 5.336, 4.169], [4.519, 1.094, 10.785], [12.299, 0.146, 2.476], [3.335, 9.866, 12.16], [0.3, 0.278, 8.449], [7.997, 0.606, 6.043], [9.119, 10.34, 0.33], [5.646, 3.519, 11.991], [1.383, 7.634, 3.081], [1.62, 1.034, 4.619], [5.925, 0.989, 8.589], [5.831, 9.869, 6.214], [4.017, 5.306, 0.63], [7.636, 3.597, 0.842], [5.682, 4.595, 1.704], [6.273, 9.711, 3.922], [2.469, 2.885, 3.758], [0.648, 10.452, 5.644], [1.767, 4.311, 2.007], [11.999, 5.032, 2.613], [8.951, 3.233, 3.156], [6.795, 9.793, 1.416], [0.624, 2.199, 2.358], [11.078, 2.17, 2.958], [11.538, 0.771, 4.635], [7.845, 0.942, 9.378], [3.642, 1.054, 8.268], [5.726, 10.114, 12.246], [8.893, 1.402, 7.557], [10.988, 1.124, 7.401], [10.098, 12.26, 0.921], [5.478, 5.901, 8.399], [5.397, 12.353, 2.894]], "Si": [[3.58, 10.354, 5.329], [5.877, 3.639, 9.341], [1.16, 7.765, 9.21], [12.155, 0.661, 11.931], [4.921, 2.141, 5.514], [10.53, 12.276, 10.547], [2.309, 7.97, 6.086], [7.645, 5.068, 9.737], [9.834, 2.5, 2.235], [8.878, 8.622, 5.3], [5.103, 8.859, 4.298], [8.179, 11.31, 7.887], [11.562, 4.266, 9.828], [6.455, 4.404, 0.466], [9.293, 5.924, 1.635], [12.053, 5.964, 6.261], [6.261, 11.216, 11.1], [4.995, 12.2, 5.801], [6.33, 3.227, 7.106], [9.322, 9.496, 3.178], [7.125, 8.482, 8.568], [10.198, 3.166, 5.776], [10.147, 5.35, 5.107], [2.476, 6.444, 7.848], [10.19, 4.073, 0.626], [2.46, 4.167, 8.374], [3.785, 4.042, 10.253], [6.929, 6.283, 11.556], [12.264, 4.398, 12.034], [7.262, 9.679, 6.58], [1.676, 11.013, 6.569], [1.922, 2.894, 2.388], [6.678, 2.223, 4.04], [4.455, 10.9, 9.65], [10.298, 11.261, 6.973], [3.415, 5.773, 11.731], [0.658, 2.796, 8.856], [3.605, 1.915, 1.212], [4.347, 8.084, 2.23], [12.371, 8.002, 3.409], [8.095, 6.472, 5.514], [4.888, 8.644, 9.102], [1.236, 6.201, 0.084], [7.329, 0.628, 12.247], [7.856, 8.782, 1.613], [8.709, 1.381, 10.483], [7.517, 6.109, 3.209], [11.062, 6.091, 3.089], [4.686, 6.902, 7.617], [2.23, 11.324, 10.147], [8.909, 0.484, 1.582], [3.444, 1.999, 11.293], [7.929, 10.184, 9.923], [0.087, 11.584, 1.349], [11.72, 11.554, 8.696], [9.335, 3.5, 9.641], [4.922, 7.423, 11.081], [8.668, 2.861, 7.468], [11.983, 2.115, 6.905], [8.162, 6.511, 8.028], [0.37, 7.997, 11.374], [10.571, 8.986, 6.826], [10.109, 7.574, 8.66], [10.729, 11.926, 4.779], [4.821, 0.161, 8.077], [9.71, 10.299, 11.327], [1.435, 0.931, 6.084], [2.635, 10.908, 3.29], [4.153, 12.211, 2.084], [5.342, 5.43, 3.795], [1.488, 1.16, 10.423], [4.521, 9.101, 0.191], [11.904, 6.185, 8.539], [10.455, 8.181, 10.909], [0.039, 8.185, 5.694], [7.164, 0.133, 4.919], [11.383, 9.572, 2.056], [1.07, 4.561, 5.059], [8.749, 7.427, 12.369], [8.782, 11.67, 3.539], [1.088, 10.032, 8.612], [5.672, 6.941, 5.504]]}}, "structure_relaxed_by_dft": {"cubic_cell_side_angstrom": 12.38, "positions_angstrom": {"H": [[4.091, 5.47, 2.897], [1.515, 11.209, 1.274], [5.24, 7.069, 1.821], [0.867, 3.248, 12.213], [4.017, 11.371, 0.656], [6.315, 4.629, 6.482], [2.204, 4.026, 5.797], [2.993, 7.589, 2.204], [7.638, 3.366, 4.513], [2.536, 1.803, 6.559], [11.592, 1.856, 0.27], [0.308, 3.584, 4.402], [1.361, 6.405, 1.586], [6.611, 2.288, 2.585], [6.222, 1.572, 0.301], [1.34, 11.578, 3.618], [4.777, 2.677, 1.747], [1.946, 10.892, 11.568], [11.103, 8.712, 0.888], [9.761, 2.075, 4.885], [2.732, 7.144, 4.908], [3.381, 3.575, 7.396], [6.322, 2.426, 10.078], [7.304, 0.152, 7.854], [7.148, 7.602, 2.483], [5.509, 4.08, 4.17], [2.267, 9.631, 2.643], [3.785, 3.093, 5.3], [11.571, 10.797, 4.343], [0.821, 9.309, 12.022], [9.428, 3.649, 11.842], [1.726, 5.477, 3.954], [4.536, 1.119, 10.802], [12.265, 0.138, 2.536], [3.255, 9.686, 12.014], [0.228, 0.313, 8.546], [8.08, 0.551, 6.083], [9.096, 10.296, 0.39], [5.645, 3.509, 11.927], [1.382, 7.647, 3.092], [1.468, 1.065, 4.568], [5.807, 1.062, 8.635], [5.836, 9.803, 6.215], [4.076, 5.322, 0.675], [7.701, 3.523, 0.725], [5.751, 4.465, 1.698], [6.338, 9.741, 3.905], [2.495, 2.94, 3.774], [0.631, 10.563, 5.712], [1.809, 4.313, 1.932], [12.027, 4.987, 2.647], [8.974, 3.183, 3.146], [6.742, 9.616, 1.389], [0.629, 2.233, 2.366], [11.099, 2.054, 2.949], [11.501, 0.745, 4.693], [7.841, 0.884, 9.362], [3.522, 0.957, 8.207], [5.689, 10.213, 12.323], [8.853, 1.411, 7.558], [10.969, 1.136, 7.469], [10.076, 12.207, 0.91], [5.545, 5.909, 8.396], [5.459, 11.986, 2.437]], "Si": [[3.556, 10.31, 5.414], [5.88, 3.654, 9.352], [1.18, 7.775, 9.234], [12.158, 0.657, 11.969], [4.942, 2.19, 5.479], [10.504, 12.249, 10.61], [2.373, 8.007, 6.092], [7.66, 5.071, 9.745], [9.868, 2.454, 2.228], [8.9, 8.597, 5.294], [5.146, 8.934, 4.325], [8.102, 11.309, 7.909], [11.566, 4.274, 9.84], [6.493, 4.338, 0.435], [9.339, 5.882, 1.625], [12.025, 5.963, 6.268], [6.221, 11.201, 11.09], [4.975, 12.234, 5.743], [6.311, 3.269, 7.111], [9.309, 9.518, 3.189], [7.165, 8.443, 8.572], [10.187, 3.179, 5.792], [10.111, 5.352, 5.121], [2.494, 6.466, 7.876], [10.264, 4.035, 0.632], [2.458, 4.185, 8.393], [3.781, 4.068, 10.28], [6.981, 6.253, 11.586], [12.331, 4.411, 12.029], [7.275, 9.647, 6.58], [1.695, 11.118, 6.608], [1.935, 2.919, 2.407], [6.734, 2.269, 4.063], [4.437, 10.879, 9.593], [10.242, 11.267, 7.023], [3.474, 5.809, 11.776], [0.663, 2.804, 8.868], [3.618, 1.889, 1.266], [4.351, 8.186, 2.252], [12.372, 7.995, 3.462], [8.062, 6.467, 5.494], [4.919, 8.619, 9.072], [1.283, 6.228, 0.118], [7.29, 0.65, 12.237], [7.913, 8.724, 1.585], [8.696, 1.366, 10.462], [7.543, 6.125, 3.153], [11.093, 6.058, 3.116], [4.697, 6.859, 7.601], [2.238, 11.339, 10.182], [8.893, 0.464, 1.558], [3.461, 2.012, 11.338], [7.92, 10.142, 9.951], [0.078, 11.581, 1.402], [11.682, 11.549, 8.74], [9.33, 3.496, 9.659], [5.018, 7.434, 11.079], [8.644, 2.876, 7.473], [11.945, 2.132, 6.939], [8.185, 6.471, 8.009], [0.396, 8.023, 11.404], [10.578, 8.988, 6.843], [10.104, 7.576, 8.66], [10.683, 11.9, 4.813], [4.789, 0.174, 8.032], [9.686, 10.268, 11.378], [1.394, 1.017, 6.05], [2.617, 10.878, 3.377], [4.038, 12.085, 1.964], [5.331, 5.478, 3.715], [1.493, 1.173, 10.45], [4.511, 9.115, 0.162], [11.909, 6.192, 8.546], [10.488, 8.186, 10.896], [0.078, 8.18, 5.755], [7.18, 0.171, 4.968], [11.376, 9.56, 2.088], [1.114, 4.665, 5.031], [8.83, 7.372, 12.349], [8.735, 11.692, 3.539], [1.08, 10.056, 8.635], [5.675, 6.942, 5.475]]}}, "run_times": ["melt and quenches on learned NEPs in LAMMPS, and an anneal on PET-MAD-S 1.6, 6 runs (145 to 146 atoms): 4,647 to 8,149 s each on 4 vCPUs (AMD EPYC, Intel Xeon).", "r²SCAN+rVV10 relaxation in VASP, 6 runs (145 to 146 atoms): 324 to 763 s each on 16 vCPUs (AMD EPYC).", "r²SCAN response to a field in VASP, 4 runs (145 to 146 atoms): 741 to 1,362 s each on 16 vCPUs (AMD EPYC, Intel Xeon).", "r²SCAN+rVV10 force constants in VASP, 4 runs (145 to 146 atoms): 307 to 557 s each on 16 vCPUs (AMD EPYC, Intel Xeon).", "r²SCAN+rVV10 elastic constants in VASP, 6 runs (145 to 146 atoms): 432 to 845 s each on 16 vCPUs (AMD EPYC, Intel Xeon).", "HSE06 levels in VASP, 4 runs (145 to 146 atoms): 42 to 91 s each on 16 vCPUs (AMD EPYC, Intel Xeon).", "r²SCAN optical spectrum in VASP, 4 runs (145 to 146 atoms): 216 to 290 s each on 16 vCPUs (AMD EPYC, Intel Xeon)."]}